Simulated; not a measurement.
{"formula": "Ca3Au5Zn6", "space_group": "Pmmn", "property": "plasma frequency and Fermi velocity", "method": {"name": "r²SCAN", "program": "The DFT code and BoltzTraP2 26.3.1", "known_error": "In our tests on 28 metals, its plasma frequencies missed the measured ones by 13% in the median and were mostly too high, most of all in the magnets Fe and FeSn, at 1.7 and 2.6 times the measured."}, "notes": ["BoltzTraP2 interpolated the bands from 9150 irreducible k-points. The sums over the Fermi surface are at 300 K, without spin–orbit coupling. The plasma frequency is Drude's, unscreened. All electrons are taken to have one mean free path λ, which isn't calculated. Correlations that make electrons heavier are left out."], "structure": {"origin_choice": 2, "cell": {"a": 4.391, "b": 12.919, "c": 9.491}, "sites": [["Ca", "2a", 0.25, 0.25, 0.2451], ["Ca", "4e", 0.25, 0.56, 0.2486], ["Au", "2a", 0.25, 0.25, 0.7037], ["Au", "4e", 0.25, 0.1313, 0.9644], ["Au", "4e", 0.25, 0.5881, 0.6332], ["Zn", "2b", 0.25, 0.75, 0.0422], ["Zn", "2b", 0.25, 0.75, 0.4664], ["Zn", "4e", 0.25, 0.1006, 0.5166], ["Zn", "4e", 0.25, 0.5697, 0.9084]], "relaxed_in": "r²SCAN", "starting_structure": "a calculated one from the Alexandria database"}, "values": {"plasma_frequency_eV": 4.64, "rms_fermi_velocity_1e5_m_per_s": 6.53, "resistivity_times_mean_free_path_1e-16_ohm_m2": 16.1, "lowest_plasma_frequency_eV": 3.4, "highest_plasma_frequency_eV": 5.65, "resistivity_times_mean_free_path_along_best_axis_1e-16_ohm_m2": 11.0, "resistivity_times_mean_free_path_along_worst_axis_1e-16_ohm_m2": 29.2}, "ground_state": {"method": "r²SCAN", "program": "dft", "energy_above_hull_meV_per_atom": 0, "magnetic_order": "none"}, "notes_on_the_results": {"notes": ["The plasma frequency is 5.65 eV along a, 4.59 along b and 3.40 along c, with a root mean square of 4.64. On their own k-mesh, these sums have 0.37 states per eV and atom at the Fermi level.", "The resistivity times λ is 11.0 × 10⁻¹⁶ Ω m² along a, 16.4 along b and 29.2 along c, with a harmonic mean of 16.1."]}, "run_times": {"this_property": ["r²SCAN single point with band energies, 36 runs (28 atoms, 84 k-points): from 30 s (bands at 36 k-points) to 7.0 min (bands at 320 k-points) on 16 vCPUs, summing to 1.7 h.", "BoltzTraP2, band interpolation and Boltzmann transport, 5 runs (28 atoms): from 4 s (15 bands, 36 irreducible k-points) to 13 s (16 bands, 1,245 irreducible k-points) on 4 vCPUs (AMD EPYC), summing to 30 s.", "BoltzTraP2, band interpolation and Boltzmann transport, 2 runs (28 atoms, 16 bands): 45 s (3,406 irreducible k-points) and 4.9 min (9,150 irreducible k-points) on 32 vCPUs.", "Together these used 30 vCPU-hours."]}}